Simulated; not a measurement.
{"subject": "MgZnO₂ with Zr on 3.12% of the Mg sites (6.6×10²⁰ cm⁻³)", "series": ["Dopants on 3.12% of the Mg sites of MgZnO₂ (6.6×10²⁰ cm⁻³)", "Zr on Mg in MgZnO₂"], "host": {"name": "MgZnO₂", "space_group": "Pmc2_1", "conventional_vectors_ang": {"a": [-3.265, 0.0, 0.0], "b": [0.0, 5.614, 0.0], "c": [0.0, 0.0, -5.153]}, "about": "Its lattice was relaxed beforehand in our DFT code, with r²SCAN. It's an ordered model of an alloy whose real crystals are usually disordered.", "conduction_edge_at": "Γ", "valence_edge_at": "Γ"}, "cell": {"about": "One neutral dopant in a periodic cell with the undoped lattice, so the dopants form an ordered array, all of them substitutional, with no pairs, clusters or compensating defects. It doesn't show whether so much can be dissolved, or how much of it would be active in a real sample. In particular, one neutral dopant can't form a negative DX centre by taking another's electron.", "formula": "Mg31Zn32O64Zr", "nearest_dopants_apart_ang": 12.2, "vectors_ang": [[6.529, 0.0, 10.305], [6.529, 0.0, -10.305], [6.529, 11.228, 0.0]]}, "structure": {"method": "r²SCAN in VASP 6.6.1 (our patched build), on a k-mesh of 3×3×3, through Γ, with our own optimiser. PBEsol first relaxed 6 starts with no symmetry in a cell of 64 atoms: the dopant on its site, with its neighbours moved out or in, with a bond broken in either of two ways, and shaken. r²SCAN then relaxed the lowest few there, each with the symmetry that it nearly had, and the best once more with no symmetry and a bond stretched. That search was repeated in a cell of 32 atoms, where free electrons cost more, and its best form, if new, was tried too. The lowest, and up to five others that might be lower at this concentration, were then relaxed in this cell. A form with less symmetry is taken only if it's lower by about 0.03 eV. In r²SCAN, a dopant whose valence differs from the replaced atom's began with a moment, and unless one is given lost it, or was lower without it. A hybrid's own relaxation, which wasn't run, might trap a carrier that this leaves free.", "known_error": "The search can miss a lower form for a dopant with two or more spare electrons. ", "site": "Mg site, beside 4 O", "point_group": "m", "keeps_the_site's_symmetry": true, "dopant's_move_ang": 0.12, "bonds_ang": ["O 1.981", "O 1.984", "O 1.984", "O 1.993"], "the_replaced_atom's_bonds_ang": ["O 1.957", "O 1.957", "O 1.967", "O 1.973"], "atoms_near_the_dopant_ang": ["Zr 0.000 0.000 0.000", "O 0.000 -1.907 0.535", "O 1.687 0.926 0.481", "O -1.687 0.926 0.481", "O 0.000 -0.074 -1.992", "O 0.000 -0.045 2.923", "Zn 1.704 0.946 2.589", "Zn -1.704 0.946 2.589", "Mg 0.000 -1.989 2.563", "Zn 1.661 2.902 -0.128", "Zn -1.661 2.902 -0.128", "Mg 3.352 -0.009 -0.138", "Zn -1.705 0.946 -2.730", "Zn 1.705 0.946 -2.730", "Mg -3.352 -0.009 -0.138", "Zn -1.723 -2.888 -0.136", "Zn 1.723 -2.888 -0.136", "Mg 0.000 -1.969 -2.734", "O 0.000 3.740 0.502", "O -3.268 -1.857 0.486", "O 3.268 -1.857 0.486", "O -1.629 2.794 -2.097", "O 1.629 2.794 -2.097", "O 1.630 -2.813 -2.098", "O -1.630 -2.813 -2.098", "O 3.272 -0.044 -2.096", "O -3.272 -0.044 -2.096"]}, "lattice_strain": {"method": "r²SCAN in VASP 6.6.1 (our patched build): the doped cell's stress, less the undoped cell's and corrected for the plane waves' cutoff and the forces left on its atoms, over the host's stiffness. This is the strain that would free the cell, to first order, averaged over the dopant's orientations. It includes the free carriers' own effect. The bands below are at the undoped lattice, and the gap's further change is the undoped host's under this strain, in r²SCAN.", "known_error": "Against measured lattices, for 17 dopants in Si, Ge, diamond, GaAs, GaSb and two oxides, the median error in the strain over the dopants' density was 0.25 Å³, or 9%, with every sign right, which passed our check. In those oxides, Nb's in SrTiO₃ was 1% too large, and Sn's in In₂O₃ 37% too small. It has no layered host.", "mean_linear_strain_percent": 0.375, "by_axis_percent": {"along a": 0.495, "along b": 0.401, "along c": 0.227}, "linear_strain_over_the_dopants'_density_ang3": 5.66, "gap's_further_change_eV": -0.032}, "bands": {"method": "Each method is a self-consistent run in VASP 6.6.1 (our patched build) on the structure above, with a Gaussian smearing of 0.08 eV and no spin–orbit coupling. Our own script unfolds its orbitals by projecting them on the host's Bloch states. A doped cell's band edge is where most of the weight of the host's edge state has gone, so the dopant's own states may lie in the gap beyond it. Where the dopant splits degenerate states, an edge or valley is the mean of those that fold onto one k-point of the cell. Changes are from the same cell with no dopant, and an edge's own shift is against the mean potential at the cores of the host's atoms beyond the dopant's neighbours. A share on an atom is that of the weight within all the atoms' spheres. Carriers count as free where over half of their orbital (or 35%, if that gives a whole number of them) lies on the host's few states nearest the edge, or nearly all on its nearest dozen, and the edge itself holds some. Two filled orbitals that share one such state evenly count as one. The plane waves reach 430 eV, with the PAW files Mg_GW, O_GW, Zn_GW and Zr_sv. The undoped host's Fermi surface for that many carriers comes from fine k-meshes of its primitive cell, in the same method, at 0 K, and gives the rigid bands' values. The unfolded band's shift and slope at one pair of k-points then give the values with the dopant, and those with the same carriers in a uniform background in its place. Those points lie away from the array's Bragg planes, on HSE06's surface for the nearest of 0.5, 1, 2 or 3 carriers in the cell. An ordered array also slows an orbital just by mixing in the host's states that it folds nearby, as a random alloy wouldn't. So the slope is divided by that which the same mixture of up to 14 of the nearest would have in the rigid bands. The Fermi level and the edges keep the array's repulsion between those states, except among nearly level ones, whose mean is taken. The optical mass is ne²/ε₀ωp², with ωp unscreened, so a measured plasma edge lies lower by about √ε∞. It has no enhancement by phonons. None of these functionals has the carriers' dynamical screening, which narrows a real doped crystal's gap, and only the hybrid has part of their exchange. The absorption edge is the lowest vertical transition that the carriers don't block, whether or not it's allowed, with no excitons or band tails. The band that holds no carriers is taken to shift as its edge does. The array folds host states near the conduction edge onto each other, and the dopant's self-consistent potential mixes them. The scattering potential is the root-mean-square matrix element between those that first become nearly level, about 0.78 eV from the edge and 0.56 Å⁻¹ apart, times the cell's volume. Where a second band is nearly level at the same wavevector, the mean includes the element with it too, which may be zero by symmetry. In the Born approximation the rate of scattering between them goes as its square. It isn't a mobility, and says nothing of scattering between other states. It's left out where the dopant mixes them strongly with further levels. Levels are from the doped cell's valence edge, and their ranges are over the k-points that were run. The dopant's own are the states with over a quarter of their weight on it, within the energies that were looked at.", "known_error": "The masses missed our check against measured plasma energies: for 10 pairs of host and dopant, HSE06's median error was 32%, and the meta-GGAs' 19 to 34%. In HSE06, Mo in In₂O₃ got no mass, and counts as a miss. P in Ge was within 1%, Sn in In₂O₃ about 10% too light, C in GaAs 45% too heavy, and Nb in SrTiO₃ 65% too light. Two labs' masses for Al in ZnO themselves differ by a factor of 1.8. The rise of the absorption edge, or of the Fermi level over the valence edge, missed our check: for 10 donors in oxides and GaN, HSE06's was always above the measured one, by a median of 0.24 eV, or 82%, and the meta-GGAs' by 0.23 to 0.29 eV. It had the right order in 39 of the 41 pairs of one lab's samples that differ by over 0.05 eV. The gap's narrowing by carriers missed our check: for Si in β-Ga₂O₃ and Zn in GaAs, HSE06 gave only about 12% of that inferred from measurements, and the meta-GGAs about 5%. In our tests on F in ZnO and Al in Si, a cutoff of 620 eV with finer grids moved the meta-GGAs' change of gap, Fermi level and mass by at most 1%. For Al in 54 atoms of Si, a finer k-mesh moved HSE06's by 3%, 1% and under 1%. The array's shape matters. For 147 dopants in two shapes of cell, scaled to one concentration, r²SCAN's change of gap differed by a median of 0.012 eV (28% of it), and for one in ten by over 0.04 eV, or more than its own size. Between two shapes of cell, for 120 donors and acceptors in r²SCAN, the dopant's effect on the Fermi level differed by a median of 0.006 eV (2% of its depth), and for one in ten by over 0.04 eV (9%). Its effect on the mass differed by under 4% of the mass for nine in ten.", "r²SCAN, a meta-GGA": {"k_mesh": "3×3×3, through Γ", "spin": "It was run without spin.", "outcome": "Each dopant gives 2 free electrons to the host's conduction band, or 1.3×10²¹ cm⁻³.", "undoped_gap_eV": 2.659, "gap_change_eV": -0.067, "conduction_edge": {"shift_eV": -0.078, "weight_kept_percent": 98, "on_the_dopant_percent": 0.9}, "valence_edge": {"shift_eV": -0.011, "weight_kept_percent": 90, "on_the_dopant_percent": 0.0, "split_between": [{"shift_eV": -0.054, "weight_percent": 28}, {"shift_eV": 0.033, "weight_percent": 56}]}, "free_electrons": {"with_the_dopant": {"fermi_level_above_the_conduction_edge_eV": 1.09, "fermi_level_above_the_valence_edge_eV": 3.681, "absorption_edge's_rise_eV": 1.033, "optical_mass_in_electron_masses": 0.507, "unscreened_plasma_energy_eV": 1.9}, "undoped_in_a_uniform_background": {"gap_change_eV": -0.03, "fermi_level_above_the_conduction_edge_eV": 1.101, "absorption_edge's_rise_eV": 1.082, "optical_mass_in_electron_masses": 0.504, "unscreened_plasma_energy_eV": 1.9}, "undoped_with_rigid_bands": {"fermi_level_above_the_conduction_edge_eV": 1.096, "absorption_edge's_rise_eV": 1.106, "optical_mass_in_electron_masses": 0.505, "optical_mass_by_axis": {"along a": 0.496, "along b": 0.516, "along c": 0.505}, "unscreened_plasma_energy_eV": 1.9, "states_at_the_fermi_level_per_eV_cm3": 2.3e+21}, "rigid_bands'_change_with_spin_orbit_coupling": {"fermi_level's_depth_eV": 0.0, "optical_mass_percent": 0}}, "band_at_the_fermi_surface": {"slope_over_the_undoped_band's": 1.0, "with_only_the_seven_nearest_put_down_to_the_array": 1.0, "with_the_array's_own_slowing": 0.96, "weight_kept_percent": 96, "on_the_dopant_percent": 0.9, "mostly_in_its_shell": "s", "on_the_replaced_atom_when_undoped_percent": 0.3}, "scattering_potential_for_electrons_eV_ang3": 89.0, "dopant's_own_levels": [{"shell": "d", "lies": "in the conduction band", "mean_eV": 4.68, "range_eV": [4.62, 4.74], "filled_percent": 0, "on_the_dopant_percent": 66}, {"shell": "d", "lies": "in the conduction band", "mean_eV": 5.53, "range_eV": [5.32, 6.19], "filled_percent": 0, "on_the_dopant_percent": 36}], "energies_looked_at_eV": [-1.2, 6.1]}, "TASK, a meta-GGA made for band gaps": {"k_mesh": "3×3×3, through Γ", "spin": "It was run without spin.", "outcome": "Each dopant gives 2 free electrons to the host's conduction band, or 1.3×10²¹ cm⁻³.", "undoped_gap_eV": 3.782, "gap_change_eV": -0.143, "conduction_edge": {"shift_eV": -0.151, "weight_kept_percent": 98, "on_the_dopant_percent": 1.0}, "valence_edge": {"shift_eV": -0.008, "weight_kept_percent": 90, "on_the_dopant_percent": 0.0, "split_between": [{"shift_eV": -0.047, "weight_percent": 28}, {"shift_eV": 0.032, "weight_percent": 56}]}, "free_electrons": {"with_the_dopant": {"fermi_level_above_the_conduction_edge_eV": 1.028, "fermi_level_above_the_valence_edge_eV": 4.667, "absorption_edge's_rise_eV": 0.893, "optical_mass_in_electron_masses": 0.512, "unscreened_plasma_energy_eV": 1.89}, "undoped_in_a_uniform_background": {"gap_change_eV": -0.094, "fermi_level_above_the_conduction_edge_eV": 1.033, "absorption_edge's_rise_eV": 0.947, "optical_mass_in_electron_masses": 0.51, "unscreened_plasma_energy_eV": 1.89}, "undoped_with_rigid_bands": {"fermi_level_above_the_conduction_edge_eV": 1.021, "absorption_edge's_rise_eV": 1.029, "optical_mass_in_electron_masses": 0.515, "optical_mass_by_axis": {"along a": 0.502, "along b": 0.531, "along c": 0.513}, "unscreened_plasma_energy_eV": 1.88, "states_at_the_fermi_level_per_eV_cm3": 2.3e+21}}, "band_at_the_fermi_surface": {"slope_over_the_undoped_band's": 1.0, "with_only_the_seven_nearest_put_down_to_the_array": 1.0, "with_the_array's_own_slowing": 0.96, "weight_kept_percent": 95, "on_the_dopant_percent": 1.1, "mostly_in_its_shell": "d", "on_the_replaced_atom_when_undoped_percent": 0.2}, "scattering_potential_for_electrons_eV_ang3": 110.0, "dopant's_own_levels": [{"shell": "d", "lies": "in the conduction band", "mean_eV": 5.23, "range_eV": [5.13, 5.3], "filled_percent": 0, "on_the_dopant_percent": 76}, {"shell": "d", "lies": "in the conduction band", "mean_eV": 6.33, "range_eV": [6.04, 7.07], "filled_percent": 0, "on_the_dopant_percent": 43}], "energies_looked_at_eV": [-1.2, 7.1]}, "LAK, a meta-GGA made for gaps and bonding": {"k_mesh": "3×3×3, through Γ", "spin": "It was run without spin.", "outcome": "Each dopant gives 2 free electrons to the host's conduction band, or 1.3×10²¹ cm⁻³.", "undoped_gap_eV": 2.854, "gap_change_eV": -0.056, "conduction_edge": {"shift_eV": -0.063, "weight_kept_percent": 98, "on_the_dopant_percent": 0.9}, "valence_edge": {"shift_eV": -0.008, "weight_kept_percent": 89, "on_the_dopant_percent": 0.0, "split_between": [{"shift_eV": -0.049, "weight_percent": 29}, {"shift_eV": 0.036, "weight_percent": 54}]}, "free_electrons": {"with_the_dopant": {"fermi_level_above_the_conduction_edge_eV": 1.076, "fermi_level_above_the_valence_edge_eV": 3.874, "absorption_edge's_rise_eV": 1.028, "optical_mass_in_electron_masses": 0.507, "unscreened_plasma_energy_eV": 1.9}, "undoped_in_a_uniform_background": {"gap_change_eV": -0.011, "fermi_level_above_the_conduction_edge_eV": 1.087, "absorption_edge's_rise_eV": 1.084, "optical_mass_in_electron_masses": 0.504, "unscreened_plasma_energy_eV": 1.9}, "undoped_with_rigid_bands": {"fermi_level_above_the_conduction_edge_eV": 1.084, "absorption_edge's_rise_eV": 1.092, "optical_mass_in_electron_masses": 0.505, "optical_mass_by_axis": {"along a": 0.496, "along b": 0.513, "along c": 0.505}, "unscreened_plasma_energy_eV": 1.9, "states_at_the_fermi_level_per_eV_cm3": 2.3e+21}}, "band_at_the_fermi_surface": {"slope_over_the_undoped_band's": 1.0, "with_only_the_seven_nearest_put_down_to_the_array": 0.99, "with_the_array's_own_slowing": 0.96, "weight_kept_percent": 96, "on_the_dopant_percent": 1.0, "mostly_in_its_shell": "s", "on_the_replaced_atom_when_undoped_percent": 0.3}, "scattering_potential_for_electrons_eV_ang3": 91.0, "dopant's_own_levels": [{"shell": "d", "lies": "in the conduction band", "mean_eV": 4.74, "range_eV": [4.67, 4.82], "filled_percent": 0, "on_the_dopant_percent": 65}, {"shell": "d", "lies": "in the conduction band", "mean_eV": 5.64, "range_eV": [5.43, 6.35], "filled_percent": 0, "on_the_dopant_percent": 40}], "energies_looked_at_eV": [-1.1, 6.3]}, "no_result": {"HSE06": "It wasn't run in this cell."}, "agreement": "The methods agree on the number of free carriers. At the undoped lattice the gap narrows in r²SCAN, TASK and LAK. Against the rigid bands', the optical mass changes by no more than 8% in r²SCAN, TASK and LAK."}, "run_times": ["PBEsol relaxation of a doped cell in VASP, 12 runs (32 to 64 atoms): 91 to 1,215 s each on 8 vCPUs (AMD EPYC, Intel Xeon).", "r²SCAN relaxation of a doped cell in VASP, 9 runs (32 to 128 atoms): 787 to 9,897 s each on 32 vCPUs (AMD EPYC, Intel Xeon).", "r²SCAN bands of the doped cell in VASP (128 atoms): 1,691 s on 32 vCPUs (AMD EPYC).", "r²SCAN bands of the undoped cell in VASP (128 atoms): 1,455 s on 32 vCPUs (AMD EPYC).", "r²SCAN bands of the undoped cell with carriers in a uniform background in VASP (128 atoms): 1,811 s on 32 vCPUs (Intel Xeon).", "TASK bands of the doped cell in VASP (128 atoms): 2,329 s on 32 vCPUs (AMD EPYC).", "TASK bands of the undoped cell in VASP (128 atoms): 2,196 s on 32 vCPUs (AMD EPYC).", "TASK bands of the undoped cell with carriers in a uniform background in VASP (128 atoms): 2,818 s on 32 vCPUs (Intel Xeon).", "LAK bands of the doped cell in VASP (128 atoms): 1,983 s on 32 vCPUs (AMD EPYC).", "LAK bands of the undoped cell in VASP (128 atoms): 1,495 s on 32 vCPUs (AMD EPYC).", "LAK bands of the undoped cell with carriers in a uniform background in VASP (128 atoms): 2,332 s on 32 vCPUs (AMD EPYC).", "r²SCAN stress of the doped cell in VASP (128 atoms): 3,627 s on 32 vCPUs (AMD EPYC).", "r²SCAN stress of the undoped cell in VASP (128 atoms): 3,729 s on 32 vCPUs (AMD EPYC)."]}